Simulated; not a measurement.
{"material": "amorphous Hf₀.₇B₀.₃O₁.₈₅ on GaP", "family": "amorphous insulators on silicon, germanium and other cubic channels", "design": {"channel": "GaP", "host": "Hf", "guest": "B", "share": 0.3, "nitrogen": 0}, "what": "one cell of amorphous Hf₀.₇B₀.₃O₁.₈₅", "formula": "Hf28B12O74", "method": "Quenched from the melt with the learned potential PET-MAD, which also gave the vibrations, and relaxed with its cell in r²SCAN (our DFT code). The gap with vibrations is from one snapshot, so its difference from the gap at rest is noisy. A gap is at Γ. It passes over one filled level for every 20 anions, and up to as many empty ones that are spread over fewer than ten atoms. The optical permittivity is from r²SCAN in VASP.", "check_against_measurements": {"summary": "This method failed its check, against internal photoemission from one group on 12 channels and photoemission from seven groups on silicon. Between channels, a change in the insulator's conduction edge over the channel's valence edge was 0.68 eV off (root mean square), where 0.5 was allowed and predicting no change gives 0.70. A change of insulator was 0.69 eV off for electrons, against 0.64, and 0.87 for holes, against 0.92. Without silica, both were about twice as far off as predicting no change. Against internal photoemission, the conduction edges of insulators other than silica lay 0.5 eV too low on silicon, on average, and 0.5 eV too high on germanium. Barriers for holes were 0.7 eV too high on average, and Al₂O₃'s and HfO₂'s on silicon 0.9 to 2.3 eV too high. Nine of the alloy channels weren't compared, SiGe among them. The channel's gap, which the barrier for electrons subtracts, is unchecked, as are the density, the permittivity and the bonds.", "properties": {}}, "caveats": ["By our own rule, a cell is partly crystallised if its cations' strongest Bragg peak is over half a perfect crystal's. Glassy ones have 0.15 to 0.4 of it, and some lie between.", "The hybrid's gaps of these glasses can miss those of real films by about 2 eV either way. Silica's is 9.9 eV against a measured 8.9 (Afanas'ev and Stesmans, 2000)."], "quench_ps": 13.8, "partly_crystallised": false, "density_g_cm3": 7.009, "optical_permittivity_zz": 3.491, "gap_ev": {"r2scan": 4.883, "hse06": 6.037, "dielectric_dependent_pbe0": 7.171, "dielectric_dependent_pbe0_with_vibrations": 6.9}, "cations": {"B": {"anions_around": 3.083, "median_bond_angstrom": 1.375}, "Hf": {"anions_around": 6.25, "median_bond_angstrom": 2.11}}, "largest_force_left_ev_angstrom": 0.027, "structure_from_learned_potential": {"lattice_angstrom": [[11.435, 0.0, 0.0], [0.0, 11.435, 0.0], [0.0, 0.0, 11.435]], "sites_fractional": [["O", 0.7929, 0.661, 0.6426], ["O", 0.9791, 0.9108, 0.2167], ["O", 0.8491, 0.5322, 0.3813], ["Hf", 0.6445, 0.8542, 0.3063], ["B", 0.4782, 0.0511, 0.4608], ["O", 0.1402, 0.4379, 0.6006], ["O", 0.7087, 0.6109, 0.86], ["Hf", 0.754, 0.6652, 0.4652], ["Hf", 0.1705, 0.8678, 0.1184], ["O", 0.2999, 0.1655, 0.1226], ["B", 0.9387, 0.5106, 0.2955], ["O", 0.2696, 0.7075, 0.105], ["O", 0.8594, 0.7204, 0.9726], ["B", 0.5812, 0.2126, 0.5607], ["Hf", 0.2243, 0.9568, 0.4239], ["B", 0.2281, 0.1699, 0.2351], ["Hf", 0.5738, 0.1535, 0.8229], ["O", 0.6711, 0.863, 0.8896], ["Hf", 0.2509, 0.8735, 0.7364], ["O", 0.6287, 0.7937, 0.4898], ["O", 0.336, 0.4511, 0.54], ["O", 0.1887, 0.9831, 0.618], ["Hf", 0.2599, 0.1095, 0.9545], ["Hf", 0.9063, 0.117, 0.8716], ["O", 0.1431, 0.1981, 0.8603], ["O", 0.3429, 0.9294, 0.0966], ["O", 0.67, 0.5098, 0.531], ["B", 0.5883, 0.5868, 0.2572], ["O", 0.5491, 0.016, 0.7356], ["Hf", 0.9695, 0.3536, 0.6415], ["O", 0.7549, 0.9796, 0.366], ["O", 0.7127, 0.6128, 0.0608], ["O", 0.4864, 0.7444, 0.9755], ["O", 0.7471, 0.8405, 0.1546], ["O", 0.8897, 0.9656, 0.9863], ["Hf", 0.032, 0.25, 0.3695], ["Hf", 0.929, 0.9344, 0.4003], ["O", 0.9672, 0.5498, 0.6449], ["O", 0.5393, 0.4723, 0.8003], ["O", 0.6548, 0.2368, 0.4669], ["O", 0.2227, 0.2852, 0.2964], ["O", 0.0405, 0.7721, 0.0551], ["O", 0.1265, 0.018, 0.0323], ["Hf", 0.8981, 0.7505, 0.1579], ["O", 0.4175, 0.2272, 0.883], ["O", 0.5996, 0.4783, 0.3042], ["O", 0.556, 0.9207, 0.1608], ["O", 0.9977, 0.9837, 0.7855], ["O", 0.9536, 0.1976, 0.0119], ["O", 0.5593, 0.1765, 0.1864], ["Hf", 0.3797, 0.3902, 0.8292], ["Hf", 0.1248, 0.5721, 0.7364], ["O", 0.4441, 0.6235, 0.5667], ["O", 0.3839, 0.5208, 0.9614], ["Hf", 0.7104, 0.1368, 0.2948], ["O", 0.4648, 0.7954, 0.3244], ["O", 0.9358, 0.1947, 0.7158], ["O", 0.0626, 0.3856, 0.7998], ["O", 0.1054, 0.1462, 0.2239], ["B", 0.1392, 0.3193, 0.8617], ["Hf", 0.7403, 0.3892, 0.4185], ["O", 0.727, 0.3109, 0.2609], ["B", 0.7656, 0.6501, 0.962], ["O", 0.2048, 0.8675, 0.2817], ["O", 0.4868, 0.1418, 0.535], ["O", 0.6582, 0.6704, 0.3047], ["O", 0.5945, 0.2535, 0.6712], ["O", 0.0734, 0.2319, 0.5429], ["O", 0.9011, 0.1431, 0.3096], ["O", 0.1573, 0.7257, 0.6453], ["O", 0.269, 0.7871, 0.4903], ["O", 0.534, 0.0329, 0.9683], ["Hf", 0.9864, 0.8334, 0.8895], ["Hf", 0.699, 0.966, 0.0249], ["Hf", 0.4338, 0.054, 0.1925], ["Hf", 0.0305, 0.0711, 0.6199], ["O", 0.8859, 0.323, 0.4833], ["O", 0.9602, 0.7129, 0.7617], ["B", 0.3659, 0.5458, 0.6074], ["Hf", 0.2292, 0.5471, 0.0324], ["O", 0.5408, 0.0371, 0.3567], ["B", 0.2766, 0.3764, 0.2322], ["O", 0.4159, 0.8194, 0.7023], ["B", 0.2517, 0.3938, 0.6087], ["O", 0.1232, 0.5871, 0.9051], ["O", 0.311, 0.552, 0.7189], ["O", 0.2247, 0.375, 0.929], ["B", 0.9047, 0.6446, 0.6843], ["Hf", 0.5592, 0.3527, 0.1818], ["O", 0.4003, 0.9645, 0.4889], ["Hf", 0.5604, 0.5682, 0.9714], ["O", 0.2982, 0.0849, 0.31], ["O", 0.7729, 0.0842, 0.1418], ["O", 0.8478, 0.7746, 0.3652], ["O", 0.0675, 0.8193, 0.474], ["O", 0.8089, 0.397, 0.7189], ["O", 0.7335, 0.1181, 0.8897], ["O", 0.1583, 0.8215, 0.8694], ["Hf", 0.9604, 0.0795, 0.137], ["O", 0.5118, 0.6078, 0.1655], ["O", 0.9538, 0.5958, 0.215], ["O", 0.2904, 0.3207, 0.6936], ["Hf", 0.4521, 0.7863, 0.5148], ["Hf", 0.6887, 0.5072, 0.7095], ["B", 0.1559, 0.7685, 0.5321], ["O", 0.3273, 0.984, 0.8532], ["O", 0.5855, 0.4038, 0.0254], ["O", 0.2103, 0.4579, 0.1785], ["Hf", 0.5064, 0.8924, 0.851], ["O", 0.3942, 0.3705, 0.2196], ["O", 0.8972, 0.9881, 0.5595], ["O", 0.0744, 0.0472, 0.4291], ["O", 0.9962, 0.407, 0.3004], ["Hf", 0.4294, 0.7722, 0.1417]]}, "structure_after_r2scan": {"lattice_angstrom": [[11.443, 0.169, 0.249], [0.169, 11.77, -0.036], [0.249, -0.036, 11.11]], "sites_fractional": [["O", 0.7985, 0.6511, 0.6301], ["O", 0.9833, 0.908, 0.2238], ["O", 0.8386, 0.5303, 0.3592], ["Hf", 0.6484, 0.8585, 0.3096], ["B", 0.4843, 0.0481, 0.4666], ["O", 0.1468, 0.4236, 0.5956], ["O", 0.7139, 0.6135, 0.8593], ["Hf", 0.7461, 0.6585, 0.4572], ["Hf", 0.1675, 0.8706, 0.1246], ["O", 0.3012, 0.1635, 0.1179], ["B", 0.935, 0.5106, 0.2754], ["O", 0.2667, 0.7122, 0.1091], ["O", 0.8616, 0.7169, 0.9726], ["B", 0.5814, 0.2108, 0.5661], ["Hf", 0.2321, 0.9709, 0.4262], ["B", 0.2304, 0.1696, 0.2347], ["Hf", 0.5687, 0.1488, 0.83], ["O", 0.6665, 0.868, 0.8912], ["Hf", 0.2539, 0.876, 0.7235], ["O", 0.6263, 0.792, 0.4934], ["O", 0.3421, 0.4448, 0.5233], ["O", 0.1864, 0.9981, 0.6213], ["Hf", 0.2584, 0.1066, 0.9526], ["Hf", 0.8998, 0.1151, 0.8774], ["O", 0.1511, 0.211, 0.8722], ["O", 0.3407, 0.927, 0.0973], ["O", 0.6663, 0.5093, 0.5293], ["B", 0.584, 0.5886, 0.2539], ["O", 0.5508, 0.0141, 0.7419], ["Hf", 0.9735, 0.3511, 0.645], ["O", 0.7638, 0.9749, 0.368], ["O", 0.7101, 0.6131, 0.0646], ["O", 0.4872, 0.7444, 0.9743], ["O", 0.7516, 0.8411, 0.1544], ["O", 0.8872, 0.9634, 0.9862], ["Hf", 0.0264, 0.2624, 0.3578], ["Hf", 0.9315, 0.9093, 0.4163], ["O", 0.9744, 0.554, 0.6673], ["O", 0.544, 0.4784, 0.7983], ["O", 0.66, 0.2385, 0.4729], ["O", 0.2163, 0.2864, 0.2894], ["O", 0.0426, 0.7806, 0.0507], ["O", 0.1265, 0.0177, 0.0354], ["Hf", 0.9022, 0.751, 0.1573], ["O", 0.414, 0.2303, 0.8873], ["O", 0.6027, 0.4807, 0.2953], ["O", 0.5571, 0.9146, 0.1591], ["O", 0.9974, 0.9907, 0.7858], ["O", 0.9504, 0.189, 0.0197], ["O", 0.5616, 0.1757, 0.1895], ["Hf", 0.3873, 0.391, 0.827], ["Hf", 0.1364, 0.557, 0.7397], ["O", 0.4301, 0.6239, 0.542], ["O", 0.383, 0.5267, 0.9613], ["Hf", 0.7126, 0.134, 0.3036], ["O", 0.4602, 0.803, 0.3277], ["O", 0.937, 0.1986, 0.7221], ["O", 0.0608, 0.3869, 0.8058], ["O", 0.109, 0.1405, 0.2317], ["B", 0.1424, 0.3274, 0.8668], ["Hf", 0.7399, 0.3898, 0.4131], ["O", 0.7232, 0.3049, 0.259], ["B", 0.7673, 0.6505, 0.9646], ["O", 0.2091, 0.8703, 0.2921], ["O", 0.492, 0.1403, 0.5384], ["O", 0.6461, 0.6726, 0.3034], ["O", 0.5888, 0.2494, 0.6806], ["O", 0.065, 0.2251, 0.5306], ["O", 0.8985, 0.158, 0.3089], ["O", 0.161, 0.7067, 0.6503], ["O", 0.2594, 0.8114, 0.5138], ["O", 0.5197, 0.038, 0.9835], ["Hf", 0.9848, 0.836, 0.8822], ["Hf", 0.6989, 0.9647, 0.0271], ["Hf", 0.4435, 0.055, 0.1776], ["Hf", 0.0213, 0.0701, 0.6166], ["O", 0.8907, 0.3428, 0.4811], ["O", 0.9407, 0.743, 0.7431], ["B", 0.3675, 0.5387, 0.5896], ["Hf", 0.2278, 0.5574, 0.0371], ["O", 0.5495, 0.0311, 0.3583], ["B", 0.2781, 0.3757, 0.2326], ["O", 0.4234, 0.815, 0.7052], ["B", 0.2622, 0.3864, 0.5994], ["O", 0.1228, 0.5988, 0.907], ["O", 0.3207, 0.5403, 0.7102], ["O", 0.2263, 0.3918, 0.9217], ["B", 0.9075, 0.6528, 0.682], ["Hf", 0.562, 0.3489, 0.182], ["O", 0.4063, 0.9667, 0.4995], ["Hf", 0.5592, 0.5704, 0.973], ["O", 0.3053, 0.0914, 0.3107], ["O", 0.7736, 0.0753, 0.1481], ["O", 0.8425, 0.7651, 0.3578], ["O", 0.0515, 0.7873, 0.4858], ["O", 0.8103, 0.3954, 0.718], ["O", 0.7262, 0.1144, 0.8992], ["O", 0.1571, 0.83, 0.8579], ["Hf", 0.9617, 0.0751, 0.1461], ["O", 0.5032, 0.611, 0.167], ["O", 0.9649, 0.5977, 0.2026], ["O", 0.3061, 0.3203, 0.6871], ["Hf", 0.4502, 0.7855, 0.5136], ["Hf", 0.6964, 0.5108, 0.7101], ["B", 0.1488, 0.7615, 0.5424], ["O", 0.3267, 0.9822, 0.8449], ["O", 0.5852, 0.4072, 0.0236], ["O", 0.2181, 0.4625, 0.1827], ["Hf", 0.5003, 0.8921, 0.854], ["O", 0.3958, 0.365, 0.2256], ["O", 0.8888, 0.9821, 0.5704], ["O", 0.066, 0.0217, 0.4326], ["O", 0.987, 0.4058, 0.2731], ["Hf", 0.4252, 0.7753, 0.1465]]}, "run_times": ["r²SCAN and HSE06 on the channel's crystal in our DFT code (8 atoms): 15 s on 16 vCPUs (AMD EPYC).", "melt, quench and vibrations of the glass with PET-MAD, 6 runs (114 atoms): 2,538 to 2,713 s each on 4 vCPUs (AMD EPYC).", "r²SCAN relaxation of the glass in our DFT code, 6 runs (114 atoms): 170 to 969 s each on 16 vCPUs (AMD EPYC, Intel Xeon).", "levels of the glass in our DFT code, once with HSE06 and twice with dielectric-dependent PBE0, 6 runs (114 atoms): 505 to 909 s each on 16 vCPUs (AMD EPYC, Intel Xeon).", "melt and quench of the insulator on the channel with PET-MAD, 10 runs (214 atoms): 488 to 1,560 s each on 16 vCPUs (AMD EPYC, Intel Xeon).", "r²SCAN relaxation of the stack in our DFT code, 10 runs (214 atoms): 179 to 693 s each on 16 vCPUs (AMD EPYC, Intel Xeon)."]}